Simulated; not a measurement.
{"formula": "YNiC2", "space_group": "Amm2", "property": "surface energy and work function", "of": {"face": "(0 1 1)", "terminations": ["Y, with C at 0.53 Å beneath it as cut", "Ni, with C at 0.57 Å beneath it as cut"]}, "method": {"name": "r²SCAN on a slab", "program": "dft", "known_error": "In our r²SCAN tests, work functions were 0.2 eV too low on average and up to 0.7 (37 faces of 16 crystals), and five elements' mean surface energies within 21% of measurement; compounds' are untested."}, "notes": ["The slab has no spin, so any moment that Ni would take up at the face is left out.", "The surface stress is rough: in our test on one face of a metal, it went from 0.8 to 1.9 N/m with the mesh and the thickness.", "The cut breaks 29.6 Y–Ni (2.95 Å), 14.8 Y–C (2.67 Å) and 7.4 Ni–C (1.93 Å) bonds per nm², for the two new faces together.", "The slab's two sides differ, so its energy and stress are their means, and any pair of numbers is in the order of the terminations.", "The slab is bare and stoichiometric. A learned potential (PET-OMat) chose its cut and starting positions, from which r²SCAN relaxed it, with its middle held. A reconstruction may have been missed, and no other thickness was tried."], "structure": {"cell": {"a": 3.613, "b": 4.484, "c": 5.979}, "sites": [["Y", "2a", 0, 0, 0], ["Ni", "2b", 0.5, 0, 0.3902], ["C", "4e", 0.5, 0.1524, 0.7001]], "relaxed_in": "r²SCAN", "starting_structure": "a calculated one from the Materials Project", "slab": {"atoms": 16, "thickness_A": 14.3, "surface_cell": {"a": 3.61, "b": 3.74, "gamma": 90.0}}}, "values": {"mean_surface_energy_J_per_m2": 2.07, "work_function_eV": [2.88, 3.76], "mean_tensile_surface_stress_averaged_over_directions_N_per_m": 1.2, "outer_atoms_move_out_from_slab_middle_A": [{"Y": -0.17}, {"Ni": -0.17}]}, "ground_state": {"method": "r²SCAN", "program": "dft", "energy_above_hull_meV_per_atom": 0, "magnetic_order": "none"}, "notes_on_the_results": {"notes": ["Another cut of this face gives 2.15 J/m², as the mean of its two sides."]}, "run_times": {"this_property": ["The learned potential PET-OMat, first guess at the structure, which DFT may not use (4 atoms): 7 s on 4 vCPUs (AMD EPYC).", "The learned potential PET-OMat, screening and relaxations of candidate slabs, 3 runs (at most 112 atoms): from 35 s (1 face) to 2.4 min (12 faces) on 16 vCPUs (AMD EPYC), summing to 3.8 min.", "r²SCAN relaxation in a fixed cell, 5 runs (cell with vacuum): from 32 s (16 atoms, 100 k-points, 6 steps) to 2.3 min (32 atoms, 50 k-points, 5 steps) on 16 vCPUs, summing to 5.4 min.", "r²SCAN single point, 7 runs: from 19 s (8 atoms, 2,160 k-points) to 1.7 min (32 atoms, 120 k-points, cell with vacuum) on 16 vCPUs (AMD EPYC), summing to 5.8 min.", "r²SCAN single point, 3 runs (4 atoms): from 22 s (4,050 k-points) to 80 s (4,290 k-points) on 4 vCPUs (AMD EPYC), summing to 2.4 min.", "Together these used 4.2 vCPU-hours.", "These runs were for 5 cuts of its faces together."]}}